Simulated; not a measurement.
{"formula": "CuSiO3", "space_group": "Pmma", "property": "dielectric response", "method": {"name": "PBEsol+U (U = 7 eV on Cu) perturbation theory, at 0 K, in its magnetic order", "program": "dft", "known_error": "In our tests of PBEsol on magnetic insulators, nearly all with a U, the electronic permittivity was typically 17% above the measured one (17 crystals, whose mean errors ran from 5 to 40%), and the static one typically 15% off, mostly too high, and at worst by about 43% (19, many measured at room temperature), but no tested crystal was made of layers or chains."}, "notes": ["The indices and the reflectance, at normal incidence, hold well below the gap and above the vibrations, and the polarisability is by Clausius and Mossotti's relation. A single permittivity is a mean over directions, and the single index and the reflectance follow from the mean electronic permittivity. The principal indices are listed lowest first, and the birefringence is their spread.", "Tensors have x along a and y in the plane of a and b, and a Born tensor is that of the atom at its site's listed position, with a row for each direction of the field. An element's sites are numbered in the structure's order.", "The listed frequencies are harmonic, at Γ and transverse, with each degenerate set given once. Stability away from Γ wasn't calculated.", "The remaining notes are on the crystal's structure and ground state.", "A non-collinear magnetic order, of which none was calculated, may be lower.", "Without a U, the gap in r²SCAN+rVV10 of a compound with moments on an open d shell can be several times too narrow.", "r²SCAN+rVV10 can choose the wrong magnetic order, or give one to a crystal that really has none."], "caution": "Some of these results are doubtful; see the notes after them.", "values": {"static_permittivity": null, "electronic_permittivity": 3.42, "ionic_permittivity": null, "refractive_index": 1.85, "principal_refractive_indices": [1.756, 1.81, 1.976], "birefringence": 0.22, "reflectance_below_the_gap": 0.089, "electronic_polarisability_Å3_per_formula_unit": 6.23, "static_permittivity_tensor": null, "electronic_permittivity_tensor": [[3.28, 0, 0], [0, 3.91, 0], [0, 0, 3.08]], "born_charges_e": [{"site": "Cu", "mean": 1.83, "tensor": [[1.58, 0, 0.57], [0, 2.31, 0], [0.17, 0, 1.59]]}, {"site": "Si", "mean": 3.31, "tensor": [[3.75, 0, 0], [0, 3.46, 0], [0, 0, 2.71]]}, {"site": "O1", "mean": -1.82, "tensor": [[-1.36, 0, 0], [0, -2.51, 0], [0, 0, -1.58]]}, {"site": "O2", "mean": -1.66, "tensor": [[-1.99, 0, -0.79], [0, -1.63, 0], [-0.55, 0, -1.36]]}], "infrared_active_frequencies_cm-1": [13, 128, 204, 236, 305, 328, 360, 525, 564, 701, 846, 915, 952], "permittivity_that_each_adds": null, "other_optical_frequencies_cm-1": [115, 118, 170, 230, 244, 339, 421, 465, 543, 544, 692, 846, 965, 1062], "highest_polar_longitudinal_frequency_cm-1": 1055}, "structure": {"cell": {"a": 8.579, "b": 2.833, "c": 4.612}, "sites": [["Cu", "2a", 0, 0, 0], ["Si", "2f", 0.25, 0.5, 0.4125], ["O", "2e", 0.25, 0, 0.6014], ["O", "4j", 0.0938, 0.5, 0.2165]], "relaxed_in": "r²SCAN+rVV10", "starting_structure": "a calculated one from the Materials Project"}, "ground_state": {"method": "r²SCAN+rVV10", "program": "dft", "energy_above_hull_meV_per_atom": 56, "magnetic_order": "antiferromagnetic"}, "notes_on_the_results": {"notes": ["Perturbation theory here doesn't take r²SCAN+rVV10 with spin, so the crystal was relaxed again in PBEsol+U, with a U of 7 eV on Cu. These results are for that crystal, and the structure that is given is the one from which it began. The new cell is 4.3% larger, and its gap on the k-mesh is 2.22 eV.", "Light that passes straight through the layers has indices of 1.810 and 1.976, which differ by 0.166.", "The static permittivity is too unsure to count as a result. A polar vibration, at 13 cm⁻¹, is too near zero to tell whether the crystal would distort, since for such a vibration a real frequency under 23 cm⁻¹ can't be told from an imaginary one. As calculated, the static permittivity would be 13.1 along a, 6.17 along b and 5.41 along c, with a mean of 8.21. The polar vibrations' mean frequency, weighted by what each adds and taken over inverse squares, is only roughly 19 cm⁻¹.", "The lowest optical vibration's kinetic energy is 61% Cu and 35% O, and the highest one's 62% O and 38% Si.", "The structure's symmetry forbids piezoelectricity.", "The remaining notes are on the crystal's structure and ground state.", "An estimate puts this formula's other structure higher. It rests on a stored DFT result in the DFT code's r²SCAN, shifted by a fit to the scale of the DFT code's r²SCAN+rVV10. Only the shift depends on a structure that a learned potential relaxed."]}, "run_times": {"this_property": ["PBEsol+U single point, 2 runs (40 atoms, 36 k-points, spin-polarised): 34 to 51 s each on 4 vCPUs (Intel Xeon).", "PBEsol+U search for the lowest filling of the orbitals (40 atoms, 8 k-points, spin-polarised, light settings): 78 s on 4 vCPUs (Intel Xeon).", "PBEsol+U relaxation, 2 runs (40 atoms, spin-polarised): 63 s (96 k-points, 2 steps) and 2.3 min (36 k-points, 15 steps) on 16 vCPUs.", "PBEsol+U single point with band energies, 2 runs (40 atoms, 96 k-points, spin-polarised): 31 s (bands at 4 k-points) and 60 s (bands at 32 k-points) on 16 vCPUs (Intel Xeon).", "PBEsol+U DFPT Γ-point phonons, permittivity and Born charges with their ground state (40 atoms, 36 k-points, 144-point k-mesh for the field's response in a reduced basis, spin-polarised): 69 min on 16 vCPUs (Intel Xeon).", "Together these used 20 vCPU-hours."]}}